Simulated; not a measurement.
{"formula": "Ge3Si13", "space_group": "P1", "property": "point defect", "of": {"defect": "In on Ge's site", "site": ["Ge", "1a", 0.5001, 0.8155, 0.062]}, "method": {"name": "HSE06 supercell at one k-point, with the atoms held where r²SCAN left them after a search in PBEsol, and corrected for its size", "program": "VASP 6.6.1, with our DFT code for the band gap and the permittivities, and pydefect 0.10.1 for the correction"}, "notes": ["Only the nearest neighbours are listed, so longer bonds may be left out."], "caution": "Some of these results are doubtful; see the notes after them.", "values": {"host_band_gap_eV": 1.1, "stable_charges": [0, -1], "transition_levels": [{"charges": "0/-1", "above_valence_band_eV": null, "below_conduction_band_eV": null}]}, "structure": {"cell": {"a": 6.714, "b": 10.254, "c": 10.255, "alpha": 81.78, "beta": 70.9, "gamma": 83.74}, "sites": [["Ge", "1a", 0, 0, 0], ["Ge", "1a", 0.0008, 0.3736, 0.8759], ["Ge", "1a", 0.3724, 0.6059, 0.046], ["Ge", "1a", 0.5001, 0.8155, 0.062], ["Ge", "1a", 0.8728, 0.6735, 0.3581], ["Ge", "1a", 0.8739, 0.5506, 0.7305], ["Si", "1a", 0.0004, 0.2499, 0.2506], ["Si", "1a", -0.0003, 0.8787, 0.3754], ["Si", "1a", 0.0002, 0.755, 0.7478], ["Si", "1a", 0.0025, 0.498, 0.4966], ["Si", "1a", 0.3723, 0.8614, 0.2995], ["Si", "1a", 0.3725, 0.7369, 0.6708], ["Si", "1a", 0.3736, 0.1109, 0.5464], ["Si", "1a", 0.3746, 0.2329, 0.1717], ["Si", "1a", 0.3747, 0.4839, 0.4215], ["Si", "1a", 0.378, 0.9884, 0.9176], ["Si", "1a", 0.3794, 0.3597, 0.7941], ["Si", "1a", 0.4931, 0.6882, 0.4384], ["Si", "1a", 0.4962, 0.5636, 0.8082], ["Si", "1a", 0.499, 0.0631, 0.3134], ["Si", "1a", 0.5004, 0.1896, 0.9363], ["Si", "1a", 0.5008, 0.3127, 0.5613], ["Si", "1a", 0.5001, 0.4338, 0.1894], ["Si", "1a", 0.5002, 0.9393, 0.6854], ["Si", "1a", 0.8718, 0.1713, 0.857], ["Si", "1a", 0.8725, 0.0487, 0.2369], ["Si", "1a", 0.8722, 0.4203, 0.1126], ["Si", "1a", 0.8748, 0.2968, 0.4835], ["Si", "1a", 0.8739, 0.9249, 0.6084], ["Si", "1a", 0.8776, 0.7947, 0.982], ["Si", "1a", 0.9948, 0.6234, 0.1228], ["Si", "1a", 0.9994, 0.1264, 0.6239]], "relaxed_in": "r²SCAN", "starting_structure": "a calculated one from the Open Quantum Materials Database"}, "ground_state": {"method": "r²SCAN", "program": "our DFT code", "energy_above_hull_meV_per_atom": 5, "magnetic_order": "none"}, "notes_on_the_results": {"notes": ["Charges from +3 to −1 were calculated, in a supercell of 64 atoms whose images lie 10.3 Å apart. There, at one mean-value k-point, away from Γ, VASP relaxed 18 defect structures with PBEsol, and then, with r²SCAN, the best at each charge that the defect held. A relaxation stops, often at its first step in the second functional, once it is predicted to gain under 4 meV more in the first or 8 meV in the second, and that gain is counted. One that runs out of steps may have up to 50 meV left. The size correction (after Kumagai and Oba) uses a static permittivity of 12.2. Of three sites it is on the one that is lowest at a charge of −1, by 0.04 and 0.11 eV in PBEsol. Its other charges were started only there, and on another site its levels may differ. Of the six sites that Ge has, only three were calculated.", "VASP then ran HSE06 on three of the defect's structures and on the perfect cell, with the atoms held. Those are the states that were stable in r²SCAN or might become so, and the hybrid hasn't tested any other charge. The valence-band top is the perfect cell's highest level, moved by r²SCAN's step from its k-point to the true top, and the gap of 1.1 eV is HSE06's by our DFT code.", "A carrier is widely spread in the hybrid. In so small a cell its exchange with itself and the size correction then make its level too deep, so that isn't settled. In our tests such acceptors came out 0.15 to 0.35 eV deeper than measured.", "As the Fermi level rises through the gap, the defect's charge goes from 0 to −1. (0/−1) isn't settled, and came out 0.21 eV above the valence-band top and 0.90 eV below the conduction-band bottom. No positive state was found to be stable in the gap (though the crossing (+1/0) lies only 0.07 eV inside the valence band).", "Counting from the valence-band top, the study from r²SCAN's energies, in the same gap, has (0/−1) at 0.08 eV.", "At a charge of −1, it has 3 Si at 2.53 Å and 1 Ge at 2.56 Å, where Ge had 3 Si at 2.40 Å and 1 Ge at 2.45 Å. At a charge of 0, with one unpaired electron and 39% of the atoms' spin on one Ge, one In and one Si, it has 3 Si at 2.52 to 2.58 Å and 1 Ge at 2.59 Å, where Ge had 3 Si at 2.40 Å and 1 Ge at 2.45 Å.", "At a charge of 0 a carrier has a wide orbital, which in so small a cell gains up to 0.10 eV too much by exchange with itself, so it may be bound that much less.", "The remaining notes are on the crystal's structure and ground state.", "At its size, the gap in r²SCAN is typically 20 to 40% too narrow, by our tests, and can be under half the real one."], "on_the_method": {"known_error": "Only two deep acceptors' levels were checked, which were 0.06 and 0.13 eV deeper than measured."}}, "run_times": {"this_property": ["Our DFT code, r²SCAN single point (32 atoms, 18 k-points): 2.0 min on 4 vCPUs (AMD EPYC 7R43).", "Our DFT code, HSE06 single point with band energies (32 atoms, 18 k-points, bands at 7 k-points): 9.7 min on 32 vCPUs (AMD EPYC).", "Our DFT code, r²SCAN single point with band energies (32 atoms, 40 k-points, bands at 4 k-points): 44 s on 4 vCPUs (AMD EPYC 9R45).", "Our DFT code, r²SCAN DFPT Γ-point phonons, permittivity and Born charges with their ground state (32 atoms, 40 k-points, 105-point k-mesh for the density and further k-points of its own for the field's response): 8.2 min on 16 vCPUs (AMD EPYC).", "pydefect, finite-size charge corrections, 25 runs: 2 to 6 s each on 4 vCPUs, summing to 57 s.", "Its runs, timed or not, include those on the perfect crystal, and the semilocal search for the defect's structures."]}}